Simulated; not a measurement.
{"formula": "ThOSe", "space_group": "P4/nmm", "property": "the gap in a hybrid that is tuned to an exact condition in this crystal", "method": {"name": "an optimally tuned hybrid, starting from the crystal as relaxed in r²SCAN", "program": "Our DFT code; Quantum ESPRESSO 7.5 and the patched development version 8.0dev_s227 for the tuning; Wannier90 4.0.3", "run_in": "an optimally tuned hybrid with spin–orbit coupling", "in_general": "It is a PBE-based variant of Wing et al.'s hybrid (arXiv:2012.03278). Exact exchange has a share 1/ε∞ at long range. At short range it is tuned until removing an electron from a valence Wannier function costs its level's depth. Elements beyond Ni bring spin–orbit coupling. On 16 simple solids' measured cells, ours missed measured gaps by 0.13 eV on average, 0.4 at worst, allowing for omitted zero-point motion. Quantum ESPRESSO gives the energies, Wannier90 the function, pydefect the images' term and our DFT code the bands. Our own scripts find the share and the function's level and spread, and take spin–orbit coupling and off-mesh edges from a simpler hybrid.", "caveats": ["With r²SCAN's permittivity in place of a hybrid's, this version's gaps lay 0.1 eV under the published method's on average in 16 solids, and 0.3 eV under at most."]}, "caution": "Some of these results are doubtful; see the notes after them.", "values": {"band_gap_by_the_optimally_tuned_hybrid_in_eV": 1.69, "excess_of_the_least_direct_gap_over_the_band_gap_by_the_optimally_tuned_hybrid_in_eV": 0, "tuned_share_of_exact_exchange_at_short_range_in_%": 29.9, "spread_of_the_Wannier_function_that_it's_tuned_on_in_Å²": 2.88}, "structure": {"origin_choice": 2, "cell": {"a": 4.038, "c": 7.071}, "sites": [["Th", "2c", 0.25, 0.25, 0.1876], ["O", "2a", 0.75, 0.25, 0], ["Se", "2c", 0.25, 0.25, 0.6384]], "relaxed_in": "r²SCAN", "starting_structure": "a measured one from the Crystallography Open Database"}, "notes_on_the_results": {"notes": ["The crystal as relaxed in r²SCAN was calculated, with no atom moved, in a hybrid based on PBE whose share of exact exchange changes smoothly with the distance between electrons, from one value to another, and is half-way at 1.3 Å. That distance, set by a range parameter of 0.2 per bohr, is held fixed. Quantum ESPRESSO and Wannier90 tuned the share, and our DFT code gave the bands. For Th the tuning used an in-house norm-conserving pseudopotential, which we checked against VASP.", "At long range the share is 13.3%, the inverse of the electronic permittivity, which by perturbation theory in r²SCAN is 7.52, the mean of the principal values 7.05, 7.76 and 7.76.", "The share at short range was tuned on a Wannier function of the topmost isolated valence bands (6 per formula unit). Of the functions nearest to Se, which make up 91% of the levels near the valence top, it had the highest mean level in a first trial. Its centre is at Se, and its spread is 2.88 Å².", "In exact theory, taking an electron out of the highest filled level costs just that level's depth. A solid's bands are too spread out to show whether a hybrid obeys this, so it is asked of the function. In a cell of 24 atoms, with 0.36 eV added for the hole's periodic images, taking the electron out cost 0.09 eV more than the depth at a share of 25%, and within 0.01 eV of the depth at a share of 30%. A straight line through those gives the tuned share, 29.9%. An error of a tenth in the images' term would move that by 2.1 points.", "Band gap in the tuned hybrid, with spin–orbit coupling: 1.69 eV, direct, at Γ. Without the coupling the band gap is 1.94 eV.", "This crystal may have f levels at a band edge. None of the solids behind this hybrid's stated error does, so its error here may be larger."]}, "run_times": {"this_calculation": ["Our DFT code, r²SCAN DFPT permittivity and Born charges with their ground state (6 atoms, 192 k-points, further k-points of its own for the field's response): 30 s on 4 vCPUs (AMD EPYC).", "pydefect, image-charge correction: 2 s on 4 vCPUs (AMD EPYC).", "Our DFT code, PBE-based global hybrid single point (6 atoms, 128 k-points): 23 s on 16 vCPUs (AMD EPYC).", "Our DFT code, range-separated hybrid single point (6 atoms, 128 k-points): 26 s on 16 vCPUs (AMD EPYC).", "Our DFT code, PBE-based global hybrid+SOC single point (6 atoms, 128 k-points): 81 s on 16 vCPUs (AMD EPYC)."]}}